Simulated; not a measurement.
{"formula": "YAgAu3", "space_group": "P2_1/m", "property": "orbital make-up of the electronic states", "method": {"name": "r²SCAN, with Löwdin's projections of the states", "program": "our DFT code", "known_error": "In our tests on 61 crystals, our DFT code and VASP agreed within 0.05 eV on a centre and 1 point on a share nine times in ten, but another choice of orbitals often changes a share by 10 to 60% of itself, and typically moves a centre by 0.1 eV, or by 0.3 for an early metal's d and 0.7 for a metal's p."}, "notes": ["Our DFT code projects the states on free atoms' orbitals, made orthogonal by Löwdin's method, and our own script averages over energy, so counts and shares are approximate.", "A shell's centre is the mean energy of the middle 80% of its filled states, over all its element's atoms, and its marks are the means around their 10% and 90% points. Its count includes its share of the bonds, so a formally empty shell has one too.", "Energies are from the Fermi level, and states are counted down to −12 eV, or −17 for Y 4d. A shell may have gaps between its marks, so its centre is a mean and needn't be a level. Weight in a distant band can pull a mark far out, and the centre too.", "Densities of states are of both spins, and are converged to about 5%, except beside narrow peaks and in dips. Those at the Fermi level are averaged over about 0.1 eV, so beside a steep edge they take in its tail.", "The d shell of Y is wide enough to take in part of the neighbours' states, so its weight in the filled states and at the Fermi level can be too high.", "These states are calculated without spin–orbit coupling, which would split Au 5d."], "caution": "Some of these results are doubtful; see the notes after them.", "values": {"filled_shells": {"Y 4d": {"electrons_per_atom": 2.3, "centre_eV": -3.05, "lower_mark_eV": -6.2, "upper_mark_eV": -0.4}, "Ag 4d": {"electrons_per_atom": 9.8, "centre_eV": -4.81, "lower_mark_eV": -6.1, "upper_mark_eV": -3.4}, "Au 5d": {"electrons_per_atom": 9.7, "centre_eV": -4.61, "lower_mark_eV": -6.1, "upper_mark_eV": -3.1}}, "states_at_the_fermi_level_per_eV_per_atom": 0.31, "mean_states_per_eV_per_atom_in_ranges_from_the_fermi_level": {"−1.5 to 0 eV": 0.33, "−0.3 to 0 eV": 0.31, "0 to 0.3 eV": 0.32, "0 to 1.5 eV": 0.33}, "shares_at_the_fermi_level_percent": {"Y 4d": 44, "Au 5d": 10, "Ag 4d": 2, "the rest": 44}, "states_at_the_fermi_level_per_eV_per_atom_of_its_element": {"Y 4d": 0.69, "Ag 4d": 0.035, "Au 5d": 0.052}}, "structure": {"cell": {"a": 5.181, "b": 5.023, "c": 7.855, "beta": 108.43}, "sites": [["Y", "2e", 0.0768, 0.25, 0.3015], ["Ag", "2e", 0.302, 0.25, 0.7171], ["Au", "2e", 0.4769, 0.25, 0.099], ["Au", "2e", 0.6802, 0.25, 0.501], ["Au", "2e", 0.8822, 0.25, 0.8986]], "relaxed_in": "r²SCAN", "starting_structure": "a calculated one from the Alexandria database"}, "ground_state": {"method": "r²SCAN", "program": "our DFT code", "energy_above_hull_meV_per_atom": 55, "magnetic_order": "none"}, "notes_on_the_results": {"notes": ["Within 1.5 eV of the Fermi level the density of states, per eV and atom and averaged over about 0.1 eV, is highest (0.38) at +0.65 eV. Within 1.5 eV of the Fermi level it is lowest (0.26) at +1.35 eV.", "The rest of the states lies in shells that aren't named, such as most elements' outer s, or in no orbital, as between the atoms. At the Fermi level it is so large that the named shells are a poor description. Most metals' empty p shells aren't projected on, so their neighbours' counts and shares take in part of that weight."]}, "run_times": {"this_property": ["Our DFT code, r²SCAN single point with density of states (10 atoms, 245 k-points, 1,638-point k-mesh for the density of states): 36 s on 16 vCPUs (AMD EPYC)."]}}